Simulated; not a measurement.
{"material": "amorphous Ca₀.₈Hf₀.₂O₁.₂ on SiGe₃", "family": "amorphous insulators on silicon, germanium and other cubic channels", "design": {"channel": "SiGe3", "host": "Ca", "guest": "Hf", "share": 0.2, "nitrogen": 0}, "what": "one periodic stack of amorphous Ca₀.₈Hf₀.₂O₁.₂ and SiGe₃(001), with two interfaces", "formula": "Ca48Hf12Ge64O88Si24", "method": "A stack is periodic, with two abrupt interfaces on SiGe₃(001), and has no native oxide, interlayer, hydrogen or fixed charge. The insulator has just enough extra anions to take the electrons of the faces' cut bonds. The channel is an unstrained, ordered cell of eight atoms, and not a random alloy. The insulator was melted and quenched between the faces by the learned potential PET-MAD, with every mass set to 25 u, under restraints that keep the channel whole, its back bonds free of anions, the anions apart and the film unpolarised. Then r²SCAN relaxed it for up to about eight steps at one k-point, with the channel's inner planes held, and lined up the two sides by the potentials at their atoms. The insulator's edges are medians over 6 cells of the glass alone, which PET-MAD quenched and r²SCAN relaxed. They are from PBE0 with 1/ε∞ of exact exchange, in one snapshot of PET-MAD's zero-point and 300 K vibrations. The channel's edges are HSE06's at r²SCAN's lattice, with the valence edge raised as spin–orbit coupling raises r²SCAN's. The code is our DFT code, but for the channel's lattice and spin–orbit shift and the glass's ε∞, which are VASP's.", "check_against_measurements": {"summary": "This method failed its check, against internal photoemission from one group on 12 channels and photoemission from seven groups on silicon. Between channels, a change in the insulator's conduction edge over the channel's valence edge was 0.68 eV off (root mean square), where 0.5 was allowed and predicting no change gives 0.70. A change of insulator was 0.69 eV off for electrons, against 0.64, and 0.87 for holes, against 0.92. Without silica, both were about twice as far off as predicting no change. Against internal photoemission, the conduction edges of insulators other than silica lay 0.5 eV too low on silicon, on average, and 0.5 eV too high on germanium. Barriers for holes were 0.7 eV too high on average, and Al₂O₃'s and HfO₂'s on silicon 0.9 to 2.3 eV too high. Nine of the alloy channels weren't compared, SiGe among them. The channel's gap, which the barrier for electrons subtracts, is unchecked, as are the density, the permittivity and the bonds.", "properties": {}}, "caveats": ["The potential feels no long-range field, and it sets where the ions near the interface end up, and so the interface's dipole. Melting eight pairs again in r²SCAN moved their mean barriers by up to 0.7 eV, and the standard errors leave that out.", "A stack has a gap if r²SCAN gives it over 0.3 eV at its one k-point. The others are averaged in, and the mean is unsound if they are the majority.", "By our own rule, a cell is partly crystallised if its cations' strongest Bragg peak is over half a perfect crystal's. Glassy ones have 0.15 to 0.4 of it, and some lie between.", "The hybrid's gaps of these glasses can miss those of real films by about 2 eV either way. Silica's is 9.9 eV against a measured 8.9 (Afanas'ev and Stesmans, 2000)."], "this_stack": {"electron_barrier_ev": 1.96, "hole_barrier_ev": 2.447, "r2scan_gap_at_one_k_point_ev": 1.176}, "mean_of_all_stacks": {"electron_barrier_ev": 2.04, "hole_barrier_ev": 2.367, "percent_with_a_gap": 100.0}, "partly_crystallised": false, "strongest_bragg_peak_of_the_cations": 0.23, "mean_atom_of_the_channel_faces": {"bonds_to_insulator_anions": 2.0, "bonds_to_insulator_cations": 0.0, "bonds_along_the_face": 0.0, "share_with_under_four_bonds": 0.0}, "largest_force_left_ev_angstrom": 0.03, "quench_ps": 13.8, "structure_from_learned_potential": {"lattice_angstrom": [[11.229, 0.0, 0.0], [0.0, 11.229, 0.0], [0.0, 0.0, 34.583]], "sites_fractional": [["Ge", 0.9933, 0.9707, 0.4019], ["Ge", 0.2665, 0.2749, 0.4021], ["Ge", 0.0216, 0.4964, 0.402], ["Ge", 0.2228, 0.7248, 0.412], ["Ge", 0.5206, 0.0071, 0.4022], ["Ge", 0.7211, 0.2285, 0.4142], ["Ge", 0.4847, 0.4777, 0.4045], ["Ge", 0.7625, 0.768, 0.4074], ["Ge", 0.3738, 0.121, 0.3648], ["Ge", 0.369, 0.6233, 0.3678], ["Ge", 0.8696, 0.1235, 0.3695], ["Ge", 0.8682, 0.6141, 0.3678], ["Si", 0.1349, 0.3778, 0.3591], ["Si", 0.13, 0.8615, 0.3638], ["Si", 0.6245, 0.3645, 0.3666], ["Si", 0.6343, 0.8756, 0.3626], ["Si", 0.2474, 0.9952, 0.3257], ["Si", 0.2543, 0.5048, 0.3233], ["Si", 0.7528, 0.003, 0.325], ["Si", 0.7444, 0.4934, 0.3267], ["Ge", 0.9976, 0.2478, 0.3263], ["Ge", 0.9956, 0.7429, 0.3257], ["Ge", 0.4997, 0.2481, 0.3248], ["Ge", 0.4991, 0.7497, 0.3266], ["Ge", 0.1264, 0.1236, 0.2841], ["Ge", 0.3736, 0.3764, 0.2841], ["Ge", 0.1264, 0.6236, 0.2841], ["Ge", 0.3736, 0.8764, 0.2841], ["Ge", 0.6264, 0.1236, 0.2841], ["Ge", 0.8736, 0.3764, 0.2841], ["Ge", 0.6264, 0.6236, 0.2841], ["Ge", 0.8736, 0.8764, 0.2841], ["Ge", 0.0014, 0.9986, 0.2426], ["Ge", 0.2486, 0.2514, 0.2426], ["Ge", 0.0014, 0.4986, 0.2426], ["Ge", 0.2486, 0.7514, 0.2426], ["Ge", 0.5014, 0.9986, 0.2426], ["Ge", 0.7486, 0.2514, 0.2426], ["Ge", 0.5014, 0.4986, 0.2426], ["Ge", 0.7486, 0.7514, 0.2426], ["Ge", 0.3736, 0.1236, 0.202], ["Ge", 0.3736, 0.6236, 0.202], ["Ge", 0.8736, 0.1236, 0.202], ["Ge", 0.8736, 0.6236, 0.202], ["Si", 0.1264, 0.3764, 0.202], ["Si", 0.1264, 0.8764, 0.202], ["Si", 0.6264, 0.3764, 0.202], ["Si", 0.6264, 0.8764, 0.202], ["Si", 0.2486, 0.9986, 0.1624], ["Si", 0.2486, 0.4986, 0.1624], ["Si", 0.7486, 0.9986, 0.1624], ["Si", 0.7486, 0.4986, 0.1624], ["Ge", 0.0014, 0.2514, 0.1623], ["Ge", 0.0014, 0.7514, 0.1623], ["Ge", 0.5014, 0.2514, 0.1623], ["Ge", 0.5014, 0.7514, 0.1623], ["Ge", 0.1264, 0.1236, 0.1218], ["Ge", 0.3736, 0.3764, 0.1218], ["Ge", 0.1264, 0.6236, 0.1218], ["Ge", 0.3736, 0.8764, 0.1218], ["Ge", 0.6264, 0.1236, 0.1218], ["Ge", 0.8736, 0.3764, 0.1218], ["Ge", 0.6264, 0.6236, 0.1218], ["Ge", 0.8736, 0.8764, 0.1218], ["Ge", 0.0031, 0.0014, 0.0794], ["Ge", 0.2449, 0.2555, 0.0767], ["Ge", 0.0023, 0.4989, 0.0795], ["Ge", 0.2561, 0.7506, 0.0785], ["Ge", 0.4999, 0.0004, 0.0789], ["Ge", 0.7477, 0.2531, 0.0813], ["Ge", 0.4981, 0.5045, 0.0777], ["Ge", 0.7463, 0.7529, 0.0783], ["Ge", 0.3673, 0.1198, 0.0369], ["Ge", 0.381, 0.6318, 0.0322], ["Ge", 0.874, 0.1305, 0.0408], ["Ge", 0.868, 0.6169, 0.0393], ["Si", 0.1293, 0.392, 0.0341], ["Si", 0.1402, 0.8872, 0.0399], ["Si", 0.6294, 0.3801, 0.0406], ["Si", 0.6318, 0.886, 0.0366], ["Si", 0.2723, 0.9817, 0.9922], ["Si", 0.2326, 0.5372, 0.9907], ["Si", 0.7385, 0.0304, 0.9986], ["Si", 0.7595, 0.4799, 0.9967], ["Ge", 0.9734, 0.2793, 0.9998], ["Ge", 0.0156, 0.7451, 0.0086], ["Ge", 0.5168, 0.2375, 0.0026], ["Ge", 0.4986, 0.7866, 0.9898], ["O", 0.6476, 0.5189, 0.6839], ["Ca", 0.8757, 0.5671, 0.7666], ["Ca", 0.3872, 0.0074, 0.8035], ["O", 0.6725, 0.8848, 0.8719], ["Ca", 0.5033, 0.729, 0.4713], ["Ca", 0.5068, 0.472, 0.9316], ["Ca", 0.2913, 0.8188, 0.7069], ["O", 0.1642, 0.3948, 0.6458], ["O", 0.1213, 0.9612, 0.69], ["O", 0.5716, 0.7926, 0.6088], ["O", 0.0124, 0.2076, 0.957], ["O", 0.1942, 0.241, 0.7379], ["Ca", 0.0082, 0.1998, 0.4676], ["O", 0.9043, 0.4583, 0.5325], ["O", 0.7818, 0.8126, 0.5503], ["O", 0.0708, 0.0181, 0.4426], ["Ca", 0.0391, 0.9862, 0.5407], ["Ca", 0.8054, 0.3881, 0.6916], ["Ca", 0.545, 0.8888, 0.6658], ["O", 0.1433, 0.9883, 0.8137], ["O", 0.9144, 0.2237, 0.8688], ["Ca", 0.2267, 0.2727, 0.8104], ["Ca", 0.7615, 0.8051, 0.9333], ["Ca", 0.2119, 0.7255, 0.5196], ["O", 0.3445, 0.868, 0.6426], ["O", 0.8499, 0.0112, 0.8256], ["Ca", 0.952, 0.7297, 0.5813], ["Ca", 0.1893, 0.8648, 0.8621], ["Ca", 0.8791, 0.8165, 0.8447], ["Ca", 0.7926, 0.4164, 0.5856], ["O", 0.941, 0.4335, 0.6264], ["O", 0.1056, 0.6198, 0.4243], ["O", 0.9799, 0.6821, 0.808], ["O", 0.6027, 0.0555, 0.6263], ["O", 0.3856, 0.2591, 0.6671], ["O", 0.9856, 0.4138, 0.4429], ["Ca", 0.2499, 0.4246, 0.7083], ["O", 0.2181, 0.0342, 0.953], ["O", 0.5114, 0.8472, 0.5281], ["Hf", 0.269, 0.1472, 0.5509], ["O", 0.2449, 0.9677, 0.5591], ["O", 0.1233, 0.6364, 0.9853], ["Ca", 0.6764, 0.4598, 0.4926], ["Ca", 0.0391, 0.6703, 0.9251], ["O", 0.7935, 0.001, 0.9564], ["O", 0.1171, 0.1736, 0.5227], ["O", 0.5474, 0.5368, 0.4459], ["O", 0.5584, 0.7896, 0.9423], ["O", 0.1779, 0.5324, 0.5113], ["Ca", 0.1734, 0.96, 0.6242], ["Hf", 0.0179, 0.0833, 0.8452], ["O", 0.5565, 0.6015, 0.5241], ["O", 0.9042, 0.2066, 0.6844], ["Ca", 0.9916, 0.2342, 0.629], ["Ca", 0.2841, 0.1159, 0.6964], ["Ca", 0.5541, 0.2818, 0.7629], ["O", 0.0136, 0.9429, 0.8837], ["Hf", 0.0437, 0.5537, 0.6568], ["Hf", 0.5284, 0.3803, 0.6729], ["O", 0.6457, 0.3815, 0.8894], ["Hf", 0.8534, 0.2983, 0.8153], ["O", 0.6952, 0.5391, 0.96], ["Hf", 0.298, 0.3137, 0.6198], ["O", 0.0153, 0.4882, 0.9007], ["Ca", 0.9438, 0.8771, 0.6691], ["Ca", 0.1197, 0.0335, 0.7535], ["Ca", 0.3496, 0.1304, 0.9015], ["O", 0.6173, 0.1101, 0.4283], ["Ca", 0.7744, 0.9802, 0.5904], ["O", 0.8723, 0.4666, 0.8335], ["O", 0.1626, 0.4536, 0.828], ["O", 0.5698, 0.1346, 0.878], ["O", 0.167, 0.1674, 0.8684], ["Ca", 0.7153, 0.6756, 0.6491], ["O", 0.6938, 0.5917, 0.5903], ["O", 0.4807, 0.6267, 0.8848], ["O", 0.8315, 0.3632, 0.7611], ["O", 0.154, 0.6741, 0.8726], ["Hf", 0.5059, 0.8057, 0.8773], ["O", 0.8921, 0.0519, 0.5041], ["O", 0.2887, 0.5029, 0.9496], ["Ca", 0.3068, 0.6517, 0.6317], ["O", 0.495, 0.278, 0.9542], ["O", 0.406, 0.4685, 0.6285], ["O", 0.6355, 0.3338, 0.5438], ["O", 0.8581, 0.6815, 0.8918], ["O", 0.3166, 0.9849, 0.7435], ["O", 0.8076, 0.1911, 0.5933], ["O", 0.6322, 0.2649, 0.7019], ["Ca", 0.6768, 0.2094, 0.9264], ["O", 0.5887, 0.004, 0.7936], ["Ca", 0.2761, 0.3687, 0.4917], ["O", 0.2026, 0.2283, 0.4455], ["O", 0.2716, 0.3412, 0.5608], ["O", 0.2749, 0.7727, 0.4575], ["Ca", 0.5398, 0.0327, 0.4956], ["O", 0.3671, 0.1317, 0.5036], ["O", 0.4937, 0.7663, 0.7155], ["O", 0.6199, 0.342, 0.6226], ["O", 0.4222, 0.1765, 0.5862], ["O", 0.6444, 0.0763, 0.5465], ["O", 0.7583, 0.2831, 0.4599], ["O", 0.3707, 0.3788, 0.4247], ["Ca", 0.9995, 0.5654, 0.4878], ["Hf", 0.5274, 0.3041, 0.8496], ["Ca", 0.5496, 0.5847, 0.7376], ["Ca", 0.6053, 0.8258, 0.7671], ["O", 0.3776, 0.9282, 0.8724], ["Ca", 0.0073, 0.0069, 0.946], ["O", 0.189, 0.1624, 0.6131], ["O", 0.4536, 0.9379, 0.4421], ["O", 0.885, 0.8664, 0.4213], ["O", 0.42, 0.2064, 0.8105], ["O", 0.3721, 0.8826, 0.9821], ["Ca", 0.8554, 0.8634, 0.49], ["O", 0.5437, 0.4293, 0.8082], ["O", 0.9587, 0.8094, 0.9655], ["Hf", 0.0353, 0.5595, 0.8454], ["Ca", 0.8148, 0.4869, 0.9033], ["O", 0.9772, 0.9259, 0.6035], ["O", 0.9216, 0.686, 0.6499], ["O", 0.8545, 0.3798, 0.9789], ["O", 0.749, 0.9042, 0.674], ["Hf", 0.6025, 0.1944, 0.5886], ["Hf", 0.6789, 0.0459, 0.8383], ["Hf", 0.6283, 0.7322, 0.5578], ["O", 0.1262, 0.6251, 0.6014], ["Ca", 0.5281, 0.4725, 0.5759], ["Ca", 0.4481, 0.9444, 0.5856], ["Ca", 0.0018, 0.2891, 0.7341], ["O", 0.702, 0.6541, 0.7748], ["O", 0.3857, 0.3449, 0.8807], ["Ca", 0.2646, 0.0237, 0.4594], ["O", 0.7065, 0.7524, 0.4546], ["O", 0.0237, 0.7763, 0.5186], ["O", 0.4417, 0.4272, 0.7229], ["Ca", 0.6231, 0.5891, 0.8316], ["O", 0.6375, 0.1322, 0.989], ["O", 0.0009, 0.2015, 0.7957], ["O", 0.2001, 0.6242, 0.6836], ["Ca", 0.0715, 0.303, 0.9043], ["Ca", 0.7327, 0.1121, 0.6749], ["O", 0.5099, 0.7666, 0.8217], ["Ca", 0.0936, 0.4556, 0.5661], ["O", 0.9886, 0.4848, 0.7083], ["Ca", 0.7899, 0.2038, 0.5243], ["Ca", 0.3006, 0.5295, 0.8762], ["O", 0.6911, 0.2241, 0.8179]]}, "structure_after_r2scan": {"lattice_angstrom": [[11.229, 0.0, 0.0], [0.0, 11.229, 0.0], [0.0, 0.0, 34.583]], "sites_fractional": [["Ge", 0.9912, 0.9692, 0.4016], ["Ge", 0.2644, 0.2733, 0.4031], ["Ge", 0.0211, 0.4979, 0.4051], ["Ge", 0.2216, 0.7275, 0.4111], ["Ge", 0.5214, 0.0067, 0.4022], ["Ge", 0.7212, 0.2251, 0.414], ["Ge", 0.4817, 0.4745, 0.4034], ["Ge", 0.7613, 0.7691, 0.4067], ["Ge", 0.3724, 0.12, 0.3655], ["Ge", 0.368, 0.6228, 0.3678], ["Ge", 0.8697, 0.1225, 0.3696], ["Ge", 0.8672, 0.6118, 0.3692], ["Si", 0.1324, 0.379, 0.3611], ["Si", 0.1276, 0.8624, 0.3633], ["Si", 0.6239, 0.363, 0.3669], ["Si", 0.6342, 0.8769, 0.3622], ["Si", 0.247, 0.9949, 0.3253], ["Si", 0.2522, 0.5033, 0.3234], ["Si", 0.753, 0.0032, 0.3243], ["Si", 0.7445, 0.4927, 0.3266], ["Ge", 0.998, 0.2486, 0.3263], ["Ge", 0.9943, 0.7407, 0.3257], ["Ge", 0.4991, 0.247, 0.3247], ["Ge", 0.499, 0.7498, 0.3262], ["Ge", 0.1264, 0.1236, 0.2841], ["Ge", 0.3736, 0.3764, 0.2841], ["Ge", 0.1264, 0.6236, 0.2841], ["Ge", 0.3736, 0.8764, 0.2841], ["Ge", 0.6264, 0.1236, 0.2841], ["Ge", 0.8736, 0.3764, 0.2841], ["Ge", 0.6264, 0.6236, 0.2841], ["Ge", 0.8736, 0.8764, 0.2841], ["Ge", 0.0014, 0.9986, 0.2426], ["Ge", 0.2486, 0.2514, 0.2426], ["Ge", 0.0014, 0.4986, 0.2426], ["Ge", 0.2486, 0.7514, 0.2426], ["Ge", 0.5014, 0.9986, 0.2426], ["Ge", 0.7486, 0.2514, 0.2426], ["Ge", 0.5014, 0.4986, 0.2426], ["Ge", 0.7486, 0.7514, 0.2426], ["Ge", 0.3736, 0.1236, 0.202], ["Ge", 0.3736, 0.6236, 0.202], ["Ge", 0.8736, 0.1236, 0.202], ["Ge", 0.8736, 0.6236, 0.202], ["Si", 0.1264, 0.3764, 0.202], ["Si", 0.1264, 0.8764, 0.202], ["Si", 0.6264, 0.3764, 0.202], ["Si", 0.6264, 0.8764, 0.202], ["Si", 0.2486, 0.9986, 0.1624], ["Si", 0.2486, 0.4986, 0.1624], ["Si", 0.7486, 0.9986, 0.1624], ["Si", 0.7486, 0.4986, 0.1624], ["Ge", 0.0014, 0.2514, 0.1623], ["Ge", 0.0014, 0.7514, 0.1623], ["Ge", 0.5014, 0.2514, 0.1623], ["Ge", 0.5014, 0.7514, 0.1623], ["Ge", 0.1264, 0.1236, 0.1218], ["Ge", 0.3736, 0.3764, 0.1218], ["Ge", 0.1264, 0.6236, 0.1218], ["Ge", 0.3736, 0.8764, 0.1218], ["Ge", 0.6264, 0.1236, 0.1218], ["Ge", 0.8736, 0.3764, 0.1218], ["Ge", 0.6264, 0.6236, 0.1218], ["Ge", 0.8736, 0.8764, 0.1218], ["Ge", 0.0023, 0.0009, 0.0805], ["Ge", 0.2441, 0.2559, 0.0776], ["Ge", 0.0011, 0.4989, 0.0797], ["Ge", 0.2553, 0.7504, 0.0793], ["Ge", 0.4989, 0.0008, 0.0792], ["Ge", 0.7483, 0.2517, 0.0822], ["Ge", 0.4967, 0.505, 0.0788], ["Ge", 0.7461, 0.7522, 0.079], ["Ge", 0.3655, 0.1212, 0.0376], ["Ge", 0.377, 0.6299, 0.0328], ["Ge", 0.8733, 0.1277, 0.0415], ["Ge", 0.8657, 0.6163, 0.0394], ["Si", 0.1272, 0.3899, 0.0346], ["Si", 0.1362, 0.8849, 0.0412], ["Si", 0.628, 0.3791, 0.0429], ["Si", 0.6303, 0.8843, 0.0374], ["Si", 0.2665, 0.9812, 0.9949], ["Si", 0.2264, 0.5369, 0.992], ["Si", 0.7351, 0.0304, 0.9998], ["Si", 0.7562, 0.4756, 0.9986], ["Ge", 0.9723, 0.276, 0.0009], ["Ge", 0.0125, 0.7449, 0.0091], ["Ge", 0.5174, 0.2385, 0.0048], ["Ge", 0.4922, 0.7864, 0.9924], ["O", 0.6385, 0.5104, 0.6858], ["Ca", 0.8607, 0.558, 0.7683], ["Ca", 0.3746, 0.9978, 0.8039], ["O", 0.6546, 0.8805, 0.8731], ["Ca", 0.5006, 0.7179, 0.4702], ["Ca", 0.4987, 0.4707, 0.9332], ["Ca", 0.2814, 0.8056, 0.7073], ["O", 0.154, 0.3865, 0.6418], ["O", 0.1174, 0.9441, 0.6895], ["O", 0.5869, 0.8037, 0.6078], ["O", 0.0073, 0.2049, 0.9577], ["O", 0.1814, 0.2254, 0.7381], ["Ca", 0.0072, 0.1914, 0.4688], ["O", 0.927, 0.5113, 0.5442], ["O", 0.7755, 0.7994, 0.5479], ["O", 0.071, 0.017, 0.4417], ["Ca", 0.0292, 0.9814, 0.5433], ["Ca", 0.798, 0.3792, 0.69], ["Ca", 0.5384, 0.8805, 0.6665], ["O", 0.1266, 0.9838, 0.813], ["O", 0.8945, 0.2123, 0.8705], ["Ca", 0.209, 0.2593, 0.8106], ["Ca", 0.7481, 0.8098, 0.9335], ["Ca", 0.2248, 0.7484, 0.5204], ["O", 0.3416, 0.8541, 0.6426], ["O", 0.8339, 0.0024, 0.8262], ["Ca", 0.946, 0.7069, 0.5781], ["Ca", 0.1728, 0.8525, 0.8591], ["Ca", 0.86, 0.8064, 0.8441], ["Ca", 0.7927, 0.4184, 0.5849], ["O", 0.9186, 0.4193, 0.6338], ["O", 0.1051, 0.6245, 0.4252], ["O", 0.9696, 0.6736, 0.8091], ["O", 0.5997, 0.0543, 0.6313], ["O", 0.3718, 0.254, 0.6692], ["O", 0.9908, 0.4222, 0.4481], ["Ca", 0.2429, 0.4088, 0.7069], ["O", 0.2101, 0.0322, 0.9557], ["O", 0.4929, 0.8283, 0.529], ["Hf", 0.2661, 0.1371, 0.5503], ["O", 0.2395, 0.9565, 0.5595], ["O", 0.1188, 0.6365, 0.9853], ["Ca", 0.6659, 0.4495, 0.49], ["Ca", 0.0235, 0.6686, 0.9256], ["O", 0.7882, 0.0008, 0.9575], ["O", 0.1123, 0.1658, 0.5241], ["O", 0.5438, 0.5318, 0.4453], ["O", 0.5476, 0.7844, 0.9445], ["O", 0.1954, 0.5456, 0.5143], ["Ca", 0.1667, 0.9438, 0.6236], ["Hf", 0.0013, 0.074, 0.8453], ["O", 0.5559, 0.5884, 0.5231], ["O", 0.8976, 0.1939, 0.6864], ["Ca", 0.9821, 0.2246, 0.6297], ["Ca", 0.2761, 0.1025, 0.6956], ["Ca", 0.5398, 0.275, 0.7638], ["O", 0.0004, 0.9311, 0.8832], ["Hf", 0.0336, 0.5423, 0.6588], ["Hf", 0.5205, 0.3722, 0.6734], ["O", 0.631, 0.3809, 0.889], ["Hf", 0.8377, 0.2922, 0.8164], ["O", 0.6885, 0.5302, 0.9618], ["Hf", 0.2933, 0.2996, 0.6193], ["O", 0.9994, 0.4853, 0.9023], ["Ca", 0.9386, 0.8623, 0.6689], ["Ca", 0.1111, 0.0224, 0.7517], ["Ca", 0.33, 0.12, 0.9012], ["O", 0.6158, 0.11, 0.429], ["Ca", 0.7598, 0.956, 0.595], ["O", 0.8614, 0.4591, 0.8349], ["O", 0.1492, 0.4388, 0.8319], ["O", 0.5569, 0.1297, 0.8796], ["O", 0.1488, 0.1575, 0.8698], ["Ca", 0.7084, 0.6666, 0.6505], ["O", 0.6769, 0.5834, 0.5922], ["O", 0.4646, 0.624, 0.8864], ["O", 0.8168, 0.3557, 0.7626], ["O", 0.1416, 0.6645, 0.8739], ["Hf", 0.4883, 0.8023, 0.8786], ["O", 0.8895, 0.0434, 0.5025], ["O", 0.2838, 0.5011, 0.9513], ["Ca", 0.2988, 0.6387, 0.6339], ["O", 0.4964, 0.2825, 0.9571], ["O", 0.3994, 0.457, 0.6287], ["O", 0.6407, 0.3272, 0.5431], ["O", 0.8408, 0.681, 0.8937], ["O", 0.308, 0.9733, 0.7439], ["O", 0.801, 0.1808, 0.5918], ["O", 0.621, 0.2552, 0.703], ["Ca", 0.6679, 0.2076, 0.9265], ["O", 0.5755, 0.9982, 0.7942], ["Ca", 0.2737, 0.3755, 0.4918], ["O", 0.2023, 0.2278, 0.4469], ["O", 0.273, 0.3316, 0.5595], ["O", 0.2736, 0.7786, 0.4563], ["Ca", 0.5325, 0.01, 0.4971], ["O", 0.3646, 0.1119, 0.5039], ["O", 0.4847, 0.7561, 0.7158], ["O", 0.616, 0.337, 0.6232], ["O", 0.4196, 0.1696, 0.5875], ["O", 0.6298, 0.0571, 0.5498], ["O", 0.762, 0.2783, 0.4599], ["O", 0.3691, 0.3773, 0.425], ["Ca", 0.0156, 0.5818, 0.4907], ["Hf", 0.5102, 0.2971, 0.8509], ["Ca", 0.5398, 0.5754, 0.7385], ["Ca", 0.5875, 0.8185, 0.7685], ["O", 0.3577, 0.9224, 0.8743], ["Ca", 0.0013, 0.0042, 0.9452], ["O", 0.1847, 0.1491, 0.6137], ["O", 0.4563, 0.9315, 0.4413], ["O", 0.8861, 0.8628, 0.4215], ["O", 0.4031, 0.1965, 0.8127], ["O", 0.3674, 0.8835, 0.9847], ["Ca", 0.8559, 0.8555, 0.4893], ["O", 0.5232, 0.4225, 0.8094], ["O", 0.9528, 0.8099, 0.9667], ["Hf", 0.0249, 0.5503, 0.8465], ["Ca", 0.7995, 0.4873, 0.9033], ["O", 0.9668, 0.9142, 0.6046], ["O", 0.9111, 0.6722, 0.6515], ["O", 0.8523, 0.376, 0.9821], ["O", 0.7434, 0.8911, 0.6759], ["Hf", 0.6054, 0.1847, 0.5919], ["Hf", 0.6642, 0.0411, 0.839], ["Hf", 0.6231, 0.721, 0.5575], ["O", 0.1187, 0.6219, 0.6064], ["Ca", 0.5208, 0.4575, 0.5749], ["Ca", 0.4458, 0.9392, 0.5856], ["Ca", 0.9898, 0.2819, 0.7361], ["O", 0.6873, 0.6493, 0.7785], ["O", 0.3723, 0.3369, 0.8837], ["Ca", 0.2656, 0.0192, 0.456], ["O", 0.7018, 0.752, 0.4534], ["O", 0.0287, 0.78, 0.519], ["O", 0.433, 0.4185, 0.7236], ["Ca", 0.5982, 0.5828, 0.8334], ["O", 0.6347, 0.132, 0.9907], ["O", 0.987, 0.1985, 0.798], ["O", 0.1929, 0.6082, 0.686], ["Ca", 0.0533, 0.2977, 0.9033], ["Ca", 0.7269, 0.0974, 0.6816], ["O", 0.4875, 0.7657, 0.8231], ["Ca", 0.1094, 0.4631, 0.5681], ["O", 0.9822, 0.4741, 0.7114], ["Ca", 0.7706, 0.1787, 0.5232], ["Ca", 0.2866, 0.52, 0.88], ["O", 0.6748, 0.2183, 0.8188]]}, "definitions": "The barrier for holes is the channel's valence edge less the insulator's, and that for electrons is the insulator's conduction edge less the channel's. By our own rule, the glass's valence edge passes over one filled level for every 20 anions, which in oxides usually puts it 0.2 to 0.7 eV under the highest, and with nitrogen can put it further. Its conduction edge passes over up to as many empty levels that are spread over fewer than ten atoms.", "run_times": ["r²SCAN and HSE06 on the channel's crystal in our DFT code (8 atoms): 227 s on 16 vCPUs (AMD EPYC).", "melt, quench and vibrations of the glass with PET-MAD, 6 runs (110 atoms): 959 to 2,317 s each on 4 vCPUs (AMD EPYC, Intel Xeon).", "r²SCAN relaxation of the glass in our DFT code, 6 runs (110 atoms): 158 to 1,323 s each on 16 vCPUs (AMD EPYC, Intel Xeon).", "levels of the glass in our DFT code, once with HSE06 and twice with dielectric-dependent PBE0, 6 runs (110 atoms): 441 to 880 s each on 16 vCPUs (AMD EPYC, Intel Xeon).", "melt and quench of the insulator on the channel with PET-MAD, 10 runs (236 atoms): 836 to 1,448 s each on 16 vCPUs (AMD EPYC, Intel Xeon).", "r²SCAN relaxation of the stack in our DFT code, 10 runs (236 atoms): 307 to 1,165 s each on 16 vCPUs (AMD EPYC, Intel Xeon)."]}